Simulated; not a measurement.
{"formula": "KMnBr3", "space_group": "Pnma", "property": "magnetic ordering temperature, exchange couplings and magnons", "method": {"name": "r²SCAN+U+rVV10 (U = 1.7 eV on Mn) fit to collinear orders' energies, with a classical Monte Carlo", "program": "The DFT code and UppASD 6.0.2", "known_error": "On oxides and fluorides with a U it was mostly too low, and came within a quarter of the measured ordering temperature for 7 of 9 in our first test but only 1 of 11 in a second, where it gave 0.1 to 2 times the measured one, and it was far too high for a ferromagnetic iodide."}, "notes": ["These values belong to the calculated collinear order, which may well not be the real one, and another order would have others.", "The couplings are from the energies of collinear orders, with the relaxed crystal held. 12 runs were made, in cells of up to 40 atoms. The k-meshes have 8 to 16 points.", "The Curie–Weiss temperature is much rougher than an ordering temperature, and can have the wrong sign where couplings compete.", "With the same couplings, quantum spins S would have mean-field and Curie–Weiss temperatures (S + 1)/S times as large as these classical ones.", "With a U the couplings and magnons may still be too strong. Classical spins order too low, which can hide that in the temperature.", "The remaining notes are on the crystal's structure and ground state.", "In our tests on five chlorides and bromides, the gap in r²SCAN with a U was up to 1.5 eV too narrow.", "r²SCAN+U+rVV10 can choose the wrong magnetic order, or give one to a crystal that really has none."], "caution": "Some of these results are doubtful; see the notes after them.", "values": {"neel_temperature_K": null}, "structure": {"cell": {"a": 9.228, "b": 4.044, "c": 15.025}, "sites": [["K", "4c", 0.0662, 0.25, 0.1754], ["Mn", "4c", 0.3347, 0.25, 0.9445], ["Br", "4c", 0.2145, 0.25, 0.7892], ["Br", "4c", 0.3315, 0.25, 0.5078], ["Br", "4c", 0.4774, 0.25, 0.1033]], "relaxed_in": "r²SCAN+U+rVV10 (U = 1.7 eV on Mn)", "starting_structure": "a calculated one from the Materials Project"}, "ground_state": {"method": "r²SCAN+U+rVV10", "program": "dft", "energy_above_hull_meV_per_atom": 0, "magnetic_order": "antiferromagnetic"}, "notes_on_the_results": {"notes": ["The fit is too poor for any of the figures below to be given as a value. Such a misfit comes from couplings of more than two spins, from orbitals that are filled differently in different orders, or from longer couplings than could be fitted.", "They are fitted to E = −Σ J e·e over pairs of unit vectors, so a positive J favours parallel spins. There are 5 couplings, out to 7.9 Å, which take in those of longer bonds. Of the couplings, 4 are too small to tell from none, and taken as none. The fit has no separate term for one bond within that reach. The fit misses the energies by 0.24 meV per spin, where those energies span 2.4 meV per spin. The spins are Mn 5.0 μB, by the orders' net moments.", "The chief couplings in meV, each with the first atom's number of such neighbours: Mn–Mn +1.01 (2 at 4.02 Å).", "All of one atom's couplings add up to: Mn +2.01 meV.", "In the model this order is stable against every small turn, so no spiral, canting or other order lies lower.", "In a classical Monte Carlo (UppASD) it orders at 0.21 K, against 7.8 K in mean field. Its couplings of over a twentieth of the strongest join the spins only into chains. The Monte Carlo's figure then rests on what little holds the order together, and on the shape of the sample that was simulated, so it isn't given as a value. Whether and where the real crystal orders would also depend on quantum fluctuations and on the anisotropy, which is left out. The Curie–Weiss temperature is +7.8 K.", "Magnons, by UppASD's linear spin-wave theory without anisotropy: their band is 1.6 meV wide, and a softer mode lies below the long waves, so no speed is given for them.", "The remaining notes are on the crystal's structure and ground state.", "Learned potentials relaxed some other structures of this formula and put them higher, and DFT didn't calculate them, so one may still be lower."]}, "run_times": {"this_property": ["r²SCAN+U+rVV10 single point, 9 runs (spin-polarised): from 10 s (20 atoms, 16 k-points) to 22 s (40 atoms, 12 k-points) on 16 vCPUs (AMD EPYC), summing to 2.5 min.", "r²SCAN+U+rVV10 single point, 3 runs (20 atoms, 16 k-points, spin-polarised): 24 to 31 s each on 4 vCPUs (AMD EPYC), summing to 83 s.", "UppASD, classical Heisenberg Monte Carlo temperature scan with the model's ground state and spin waves (4 spins and 4 couplings per cell, supercells of some thousands of spins): 26 s on 16 vCPUs (Intel Xeon).", "Together these used 52 vCPU-minutes."]}}